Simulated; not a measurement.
{"series": "Exchange of hydroxide, oxide or water for C₂H₂O₄, to give Si(IV) with n × oxalate, at a net charge of −2", "what_changes": "the number of ligands, n", "about": "These values are gathered from the members' own records, and the series may have further members that aren't given here. A pair of members is compared in the methods that have both. The methods disagree on it if two put it in opposite orders, each by more than any stated margin, and it's otherwise too close to tell if one is within that margin. Signs are counted likewise. A percentage is null where the mean size is within the margin. Agreement between methods doesn't show that they're right.", "quantities": [{"quantity": "log₁₀ K of exchange, with 12 outer waters", "methods_and_checks": ["Single points in def2-TZVPD and SMD water, with any CCSD(T) in a local approximation (DLPNO) and near its basis limit, on B3LYP-D4's structures and vibrations of the lowest forms that a learned potential proposed, at 25 °C. Any CCSD(T) has ωB97M-V's outer waters. All methods share their arrangements, which scatter by about 6 kJ/mol a solute, so small differences between members may be chance. We found too few measured constants of this sort to check it. As a rough guide, this is the check of our binding constants. Against 553 binding constants that were measured, or follow from measured constants, ωB97M-V's values with 12 outer waters were 2.5 powers of ten off on average (50% of their mean size), with a mean error of +1.8."], "members": [{"member": "n = 1", "note": "[SiO₂(OH)₂]²⁻ + C₂H₂O₄ ⇌ [Si(C₂O₄)(OH)₄]²⁻.", "ωB97M-V": 9.5, "PBE0-D3(BJ)": 5.1, "r²SCAN-D4": 5.0, "CCSD(T)": 8.4}, {"member": "n = 2", "note": "[Si(C₂O₄)(OH)₄]²⁻ + C₂H₂O₄ ⇌ [Si(C₂O₄)₂(OH)₂]²⁻ + 2 H₂O.", "ωB97M-V": 12.0, "PBE0-D3(BJ)": 13.1, "r²SCAN-D4": 10.3, "CCSD(T)": 12.7}, {"member": "n = 3", "note": "[Si(C₂O₄)₂(OH)₂]²⁻ + C₂H₂O₄ ⇌ [Si(C₂O₄)₃]²⁻ + 2 H₂O.", "ωB97M-V": 2.5, "PBE0-D3(BJ)": 2.0, "r²SCAN-D4": 0.9, "CCSD(T)": 3.4}], "agreement": {"margin": 0.5, "all methods": {"on_each_member's_sign": {"agree": 3, "disagree": 0}, "on_each_pair's_order": {"agree": 3, "disagree": 0}}, "PBE0-D3(BJ) against ωB97M-V": {"on_each_member's_sign": {"agree": 3, "disagree": 0}, "on_each_pair's_order": {"agree": 3, "disagree": 0}, "mean_difference": -1.27, "mean_absolute_difference_as_percent_of_the_mean_size": 25.0, "mean_absolute_difference_in_changes_between_members_as_percent_of_their_mean_size": 57.9}, "r²SCAN-D4 against ωB97M-V": {"on_each_member's_sign": {"agree": 3, "disagree": 0}, "on_each_pair's_order": {"agree": 3, "disagree": 0}, "mean_difference": -2.6, "mean_absolute_difference_as_percent_of_the_mean_size": 32.5, "mean_absolute_difference_in_changes_between_members_as_percent_of_their_mean_size": 30.5}, "CCSD(T) against ωB97M-V": {"on_each_member's_sign": {"agree": 3, "disagree": 0}, "on_each_pair's_order": {"agree": 3, "disagree": 0}, "mean_difference": 0.167, "mean_absolute_difference_as_percent_of_the_mean_size": 11.2, "mean_absolute_difference_in_changes_between_members_as_percent_of_their_mean_size": 21.1}}}, {"quantity": "log₁₀ K of exchange, with no outer waters", "methods_and_checks": ["Single points in def2-TZVPD and SMD water, with any CCSD(T) in a local approximation (DLPNO) and near its basis limit, on B3LYP-D4's structures and vibrations of the lowest forms that a learned potential proposed, at 25 °C. Each species' form was chosen by ωB97M-V, allowing for outer waters, and so needn't be its lowest without them, or in another method. We found too few measured constants of this sort to check it. As a rough guide, this is the check of our binding constants. Against 553 binding constants that were measured, or follow from measured constants, ωB97M-V's values with no outer waters were 9.3 powers of ten off on average (185% of their mean size), with a mean error of +9.3."], "members": [{"member": "n = 1", "note": "[SiO₂(OH)₂]²⁻ + C₂H₂O₄ ⇌ [Si(C₂O₄)(OH)₄]²⁻.", "ωB97M-V": 22.2, "PBE0-D3(BJ)": 21.4, "r²SCAN-D4": 22.2, "LC-ωPBE-D3(BJ)": 22.4, "CCSD(T)": 21.1}, {"member": "n = 2", "note": "[Si(C₂O₄)(OH)₄]²⁻ + C₂H₂O₄ ⇌ [Si(C₂O₄)₂(OH)₂]²⁻ + 2 H₂O.", "ωB97M-V": 18.6, "PBE0-D3(BJ)": 19.2, "r²SCAN-D4": 18.3, "LC-ωPBE-D3(BJ)": 19.8, "CCSD(T)": 19.3}, {"member": "n = 3", "note": "[Si(C₂O₄)₂(OH)₂]²⁻ + C₂H₂O₄ ⇌ [Si(C₂O₄)₃]²⁻ + 2 H₂O.", "ωB97M-V": 10.1, "PBE0-D3(BJ)": 10.4, "r²SCAN-D4": 9.5, "LC-ωPBE-D3(BJ)": 11.1, "CCSD(T)": 11.0}], "agreement": {"margin": 0.5, "all methods": {"on_each_member's_sign": {"agree": 3, "disagree": 0}, "on_each_pair's_order": {"agree": 3, "disagree": 0}}, "PBE0-D3(BJ) against ωB97M-V": {"on_each_member's_sign": {"agree": 3, "disagree": 0}, "on_each_pair's_order": {"agree": 3, "disagree": 0}, "mean_difference": 0.0333, "mean_absolute_difference_as_percent_of_the_mean_size": 3.3, "mean_absolute_difference_in_changes_between_members_as_percent_of_their_mean_size": 11.6}, "r²SCAN-D4 against ωB97M-V": {"on_each_member's_sign": {"agree": 3, "disagree": 0}, "on_each_pair's_order": {"agree": 3, "disagree": 0}, "mean_difference": -0.3, "mean_absolute_difference_as_percent_of_the_mean_size": 1.8, "mean_absolute_difference_in_changes_between_members_as_percent_of_their_mean_size": 5.0}, "LC-ωPBE-D3(BJ) against ωB97M-V": {"on_each_member's_sign": {"agree": 3, "disagree": 0}, "on_each_pair's_order": {"agree": 3, "disagree": 0}, "mean_difference": 0.8, "mean_absolute_difference_as_percent_of_the_mean_size": 4.7, "mean_absolute_difference_in_changes_between_members_as_percent_of_their_mean_size": 8.3}, "CCSD(T) against ωB97M-V": {"on_each_member's_sign": {"agree": 3, "disagree": 0}, "on_each_pair's_order": {"agree": 3, "disagree": 0}, "mean_difference": 0.167, "mean_absolute_difference_as_percent_of_the_mean_size": 5.3, "mean_absolute_difference_in_changes_between_members_as_percent_of_their_mean_size": 16.5}}}, {"quantity": "the product's shortest bond from the centre to that ligand, in Å", "methods_and_checks": ["B3LYP-D4 in C-PCM water, with no outer waters. Each species' form was chosen by ωB97M-V, allowing for outer waters, and so needn't be its lowest without them, or in another method."], "members": [{"member": "n = 1", "note": "In [Si(C₂O₄)(OH)₄]²⁻.", "B3LYP-D4": 1.94}, {"member": "n = 2", "note": "In [Si(C₂O₄)₂(OH)₂]²⁻.", "B3LYP-D4": 1.833}, {"member": "n = 3", "note": "In [Si(C₂O₄)₃]²⁻.", "B3LYP-D4": 1.784}]}]}